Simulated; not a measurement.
{"material": "amorphous Si₆₆Al₁₇B₁₇ oxynitride with 54% N", "family": "silicate glasses and oxynitrides", "design": {"base": "Si", "second": "Al", "second_percent": 17, "third": "B", "third_percent": 17, "fourth": null, "fourth_percent": 0, "nitrogen": 54}, "nominal_atomic_percent": {"Al": 6.96, "B": 6.96, "N": 31.88, "O": 27.15, "Si": 27.04}, "method": "One cell of this glass, which learned potentials quenched from the melt and DFT then relaxed. One cell's values scatter about the glass's. Springs kept the hot anions from pairing. So fast a quench leaves more disorder than a real glass has, and the composition may really crystallise or unmix. VASP then calculated the cells in r²SCAN+rVV10 at one k-point, without spin. A cell counts as relaxed if no force is over 0.15 eV/Å. A learned potential proposes how the ions follow a strain or a field, and directions in which it slides are pinned. That can leave one cell's modulus a fifth too high. The moduli are Voigt's averages, an upper bound. Neighbours are counted within 1.32 times the cation's usual distance to its three nearest anions, and their means are over the cations. The mean bond length averages each kind of bond's median. The formation energy is from the elements' crystals and molecules, whose runs had their own cutoff and k-meshes, with no correction. The electrons' responses are plain r²SCAN's. The spectrum is of independent electrons on a finer mesh, with the empty bands raised by HSE06's shift. Tauc's line is fitted where α is 30,000 to 200,000 per cm, and no gap is given where it ends well below the cells' lowest transitions. The index is at 633 nm, from ε∞ in a finite field, with that spectrum's dispersion.", "check_against_measurements": {"summary": "Against measurements on dense films and bulk glasses of oxides and oxynitrides, this method's mean error, and its root-mean-square error in a change, were: density 1% low and 5% (45 cases); Young's modulus 18% low and 21% (29 cases); index 1% high and 3% (34 cases); dielectric constant κ 3% low and 37% (76 cases); Tauc gap 13% low and 23% (31 cases, and 1 with no value). Over amorphous materials of all sorts, they were 1% high and 2% for 50 bond lengths, and 1% high and 13% for 53 coordination numbers. No formation energy or thermal conductivity was compared.", "properties": {"density": {"bar": "met", "least_change_taken_as_resolved": "12%"}, "Young's modulus": {"bar": "missed, with an error in a change of 21% (23% among films), against a bar of 11% and 64% for predicting no change", "least_change_taken_as_resolved": "26%"}, "refractive index": {"bar": "missed, with an error in a change of 4.1% among films, against a bar of 3.5% and 19% for predicting no change", "least_change_taken_as_resolved": "7%"}, "dielectric constant κ": {"bar": "missed, with an error in a change of 37% (45% among films), against a bar of 15% and 90% for predicting no change", "least_change_taken_as_resolved": "45%"}, "Tauc gap": {"bar": "missed, with an error in a change of 23%, against a bar of 9% and 39% for predicting no change", "least_change_taken_as_resolved": "26%"}, "mean bond length": {"bar": "missed, with an error in a change of 2.7% among films, against a bar of 2% and 22% for predicting no change", "least_change_taken_as_resolved": "4%"}, "mean coordination number": {"bar": "missed, with an error in a change of 13% (15% among films), against a bar of 10% and 69% for predicting no change", "least_change_taken_as_resolved": "17%"}}}, "caution": "Some of these results are doubtful; see the notes after them.", "atoms_in_the_cell": {"Al": 7, "B": 7, "N": 32, "O": 27, "Si": 27}, "density_g_per_cm3": 2.74, "youngs_modulus_gpa": 173.279, "mean_coordination": 3.756, "mean_bond_length_angstrom": 1.676, "formation_energy_ev_per_atom": -1.845, "bulk_modulus_gpa": 116.263, "shear_modulus_gpa": 69.223, "failures": [], "structure_from_the_learned_potential": {"cubic_cell_side_angstrom": 10.489, "positions_angstrom": {"Al": [[8.046, 0.602, 8.929], [3.377, 7.882, 9.224], [8.812, 8.146, 8.742], [3.824, 1.309, 5.723], [10.397, 4.27, 4.393], [4.702, 4.226, 9.974], [8.718, 0.396, 4.062]], "B": [[2.647, 10.402, 3.706], [9.024, 2.497, 5.803], [5.854, 5.164, 7.447], [2.051, 1.704, 8.13], [3.548, 10.445, 8.458], [5.146, 7.339, 6.247], [4.19, 2.261, 1.176]], "N": [[8.718, 3.606, 4.742], [4.599, 7.74, 4.929], [2.502, 9.518, 8.633], [2.537, 6.644, 8.176], [9.775, 0.362, 8.249], [4.942, 10.321, 8.856], [7.128, 8.826, 4.048], [2.876, 9.733, 2.619], [4.874, 2.159, 2.512], [2.367, 8.073, 0.264], [4.929, 2.435, 10.397], [7.211, 6.286, 0.364], [9.476, 1.196, 5.501], [5.196, 0.266, 4.764], [6.729, 1.812, 8.274], [5.781, 8.535, 6.777], [8.922, 1.498, 10.356], [8.423, 8.609, 1.473], [0.074, 3.537, 0.717], [6.797, 4.272, 6.828], [0.343, 10.097, 0.227], [7.522, 9.349, 8.918], [3.53, 1.397, 7.849], [1.372, 2.009, 9.406], [0.108, 7.967, 8.972], [6.391, 4.062, 3.92], [7.381, 1.49, 3.55], [3.956, 3.043, 5.036], [5.826, 5.068, 8.874], [1.942, 5.017, 1.078], [8.21, 3.98, 9.461], [5.181, 7.762, 9.458]], "O": [[8.096, 6.457, 2.909], [4.515, 5.751, 0.667], [0.246, 6.845, 6.515], [0.074, 5.235, 3.057], [2.97, 7.028, 2.686], [2.834, 2.496, 1.206], [2.877, 5.64, 4.989], [5.755, 7.84, 1.771], [1.82, 7.984, 4.747], [7.647, 6.257, 5.322], [1.238, 3.635, 5.15], [8.185, 3.5, 1.778], [0.659, 5.1, 8.423], [5.143, 6.058, 6.683], [0.558, 8.329, 2.168], [1.336, 1.414, 6.99], [2.49, 0.572, 4.788], [9.772, 0.055, 2.781], [8.97, 2.928, 7.091], [2.955, 4.096, 9.544], [9.594, 7.95, 4.531], [9.802, 6.186, 0.821], [0.341, 9.53, 6.158], [4.004, 4.684, 2.881], [6.08, 10.312, 2.036], [8.181, 6.559, 8.385], [2.838, 4.088, 7.113]], "Si": [[4.779, 3.481, 3.626], [5.675, 7.007, 0.37], [1.269, 8.997, 9.758], [7.292, 4.657, 5.253], [10.473, 0.513, 6.751], [2.738, 4.104, 5.509], [5.948, 8.971, 8.508], [10.432, 0.981, 9.71], [3.273, 5.6, 1.805], [5.81, 0.908, 3.226], [0.795, 6.729, 8.065], [7.62, 3.228, 7.987], [5.165, 1.525, 8.929], [8.123, 7.372, 4.246], [5.657, 9.159, 5.115], [7.463, 5.498, 9.374], [6.869, 8.937, 2.256], [2.3, 4.982, 8.318], [0.32, 5.065, 1.467], [3.128, 7.109, 4.426], [8.449, 6.862, 1.373], [0.399, 8.093, 5.494], [1.751, 3.261, 0.184], [7.673, 3.101, 3.259], [8.932, 3.103, 0.31], [9.99, 9.467, 1.622], [2.168, 8.446, 1.863]]}}, "structure_relaxed_by_dft": {"cubic_cell_side_angstrom": 10.487, "positions_angstrom": {"Al": [[8.061, 0.589, 8.933], [3.377, 7.872, 9.22], [8.809, 8.12, 8.732], [3.814, 1.305, 5.701], [10.39, 4.333, 4.412], [4.697, 4.213, 9.973], [8.827, 0.528, 4.024]], "B": [[2.65, 10.393, 3.676], [9.072, 2.537, 5.822], [5.842, 5.151, 7.448], [2.066, 1.722, 8.147], [3.558, 10.438, 8.451], [5.113, 7.323, 6.26], [4.211, 2.253, 1.182]], "N": [[8.72, 3.632, 4.75], [4.545, 7.743, 4.951], [2.517, 9.514, 8.638], [2.535, 6.636, 8.171], [9.783, 0.373, 8.24], [4.957, 10.313, 8.845], [7.052, 8.764, 4.043], [2.894, 9.728, 2.587], [4.901, 2.166, 2.519], [2.355, 8.046, 0.255], [4.953, 2.422, 10.397], [7.193, 6.271, 0.377], [9.545, 1.247, 5.501], [5.194, 0.27, 4.768], [6.753, 1.8, 8.268], [5.766, 8.523, 6.781], [8.925, 1.49, 10.363], [8.413, 8.597, 1.496], [0.068, 3.537, 0.736], [6.796, 4.259, 6.841], [0.338, 10.069, 0.214], [7.534, 9.336, 8.917], [3.547, 1.41, 7.864], [1.374, 2.01, 9.421], [0.107, 7.957, 8.939], [6.377, 4.078, 3.932], [7.403, 1.508, 3.567], [3.929, 3.043, 5.024], [5.812, 5.061, 8.875], [1.938, 5.01, 1.072], [8.206, 3.974, 9.474], [5.175, 7.755, 9.454]], "O": [[8.097, 6.432, 2.918], [4.505, 5.746, 0.661], [0.253, 6.831, 6.484], [0.108, 5.271, 3.063], [2.964, 7.026, 2.678], [2.856, 2.513, 1.219], [2.843, 5.636, 4.985], [5.732, 7.84, 1.763], [1.78, 7.981, 4.698], [7.64, 6.254, 5.341], [1.206, 3.642, 5.176], [8.161, 3.52, 1.771], [0.652, 5.084, 8.396], [5.13, 6.032, 6.669], [0.562, 8.31, 2.166], [1.365, 1.413, 7.002], [2.481, 0.556, 4.767], [9.818, 0.065, 2.752], [8.996, 2.957, 7.107], [2.945, 4.092, 9.547], [9.544, 7.968, 4.546], [9.787, 6.178, 0.816], [0.346, 9.53, 6.148], [3.996, 4.688, 2.873], [6.1, 10.319, 2.041], [8.167, 6.544, 8.381], [2.851, 4.082, 7.117]], "Si": [[4.769, 3.489, 3.625], [5.662, 7.001, 0.367], [1.263, 8.981, 9.738], [7.283, 4.658, 5.271], [0.012, 0.519, 6.753], [2.717, 4.102, 5.513], [5.957, 8.958, 8.506], [10.433, 0.976, 9.712], [3.268, 5.606, 1.802], [5.834, 0.914, 3.239], [0.794, 6.717, 8.041], [7.637, 3.226, 7.995], [5.191, 1.514, 8.924], [8.081, 7.365, 4.249], [5.626, 9.146, 5.12], [7.451, 5.489, 9.381], [6.851, 8.925, 2.27], [2.299, 4.975, 8.315], [0.318, 5.07, 1.468], [3.098, 7.104, 4.418], [8.436, 6.849, 1.383], [0.376, 8.097, 5.473], [1.749, 3.263, 0.203], [7.655, 3.127, 3.256], [8.93, 3.096, 0.316], [9.99, 9.445, 1.609], [2.169, 8.446, 1.845]]}}, "notes_on_the_results": {"known_limit": "Over the 6 cells of amorphous Si₆₆Al₁₇B₁₇ oxynitride with 54% N, 4 of the 42 B atoms have only two neighbours. The learned potential's fast quench often leaves such atoms, so boron's coordination here, and the properties that depend on it, needn't be a real glass's."}, "run_times": ["melt and quench on the learned potential PET-MAD-S 1.6 (with VASP's single points, to correct its pressure), 6 runs (100 to 103 atoms): 5,134 to 7,216 s each on 4 vCPUs (AMD EPYC, Intel Xeon).", "r²SCAN+rVV10 relaxation in VASP, 6 runs (100 to 103 atoms): 331 to 563 s each on 16 vCPUs (AMD EPYC).", "r²SCAN response to a field in VASP, 4 runs (100 atoms): 683 to 970 s each on 16 vCPUs (AMD EPYC).", "r²SCAN+rVV10 force constants in VASP, 4 runs (100 atoms): 319 to 556 s each on 16 vCPUs (AMD EPYC, Intel Xeon).", "r²SCAN+rVV10 elastic constants in VASP, 6 runs (100 to 103 atoms): 364 to 591 s each on 16 vCPUs (AMD EPYC, Intel Xeon).", "HSE06 levels in VASP, 4 runs (100 atoms): 80 to 156 s each on 16 vCPUs (AMD EPYC, Intel Xeon).", "r²SCAN optical spectrum in VASP, 4 runs (100 atoms): 317 to 513 s each on 16 vCPUs (AMD EPYC, Intel Xeon)."]}